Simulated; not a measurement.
{"formula": "C10H24BrN2NaO5", "space_group": "C2", "property": "Seebeck coefficient against doping and temperature", "of": {"carriers": "electrons"}, "method": {"name": "Boltzmann equation at a constant relaxation time, on r²SCAN's bands with spin–orbit coupling and without rVV10", "program": "The DFT code and BoltzTraP2 26.3.1", "known_error": "In our only tests with gaps over 1 eV in r²SCAN, on three oxides and TiCoSb, whose gaps reach 2.2 eV, it fell short of all 14 measured coefficients, typically by a third. Our checks add no k-points between the lines that a note describes, so a value can occasionally be off by several times what they show, above all where many bands cross near an edge, as in a supercell."}, "notes": ["Each mass is that of one parabolic band with as many electrons and the same conductivity or Seebeck coefficient.", "While one sign of carrier conducts, the coefficient depends on how the relaxation time changes with energy, and not on its length. The second set of values has scattering in proportion to the density of states, which in doped crystals missed measurements by more, nearly always falling short, and sometimes had the wrong sign.", "The highest power factor is sought among the dopings of 10¹⁷ to 10²¹ per cm³ that give the coefficient the carriers' own sign, and leave the Fermi level within 0.5 eV of the gap.", "Doping only moves the Fermi level in the static crystal's bands, which is crude at 10²¹ per cm³. Phonon drag and polarons are left out, and whether the crystal can be so doped or so heated isn't calculated.", "The remaining notes are on the crystal's structure and ground state.", "The gap in r²SCAN+rVV10 is typically 20 to 30% too narrow, by our tests."], "caution": "Some of these results are doubtful; see the notes after them.", "values": {"net_doping_per_cm3": [1e+18, 1e+19, 1e+20, 1e+21], "seebeck_coefficient_microvolt_per_K": {"300 K": [-736, -537, -339, -136], "600 K": [-766, -568, -368, -163], "900 K": [-786, -587, -388, -186]}, "seebeck_coefficient_with_scattering_by_density_of_states_microvolt_per_K": {"300 K": [-734, -536, -342, -169], "600 K": [-794, -595, -397, -196], "900 K": [-828, -630, -431, -232]}, "seebeck_coefficient_by_axis_microvolt_per_K": {"best conducting": {"300 K": [-740, -541, -342, -139], "600 K": [-764, -566, -367, -160], "900 K": [-777, -578, -379, -174]}, "second": {"300 K": [-735, -536, -338, -134], "600 K": [-766, -568, -369, -165], "900 K": [-794, -596, -397, -197]}, "third": {"300 K": [-679, -481, -283, -92], "600 K": [-792, -594, -397, -222], "900 K": [-865, -667, -470, -281]}}, "conductivity_over_relaxation_time_1e18_per_ohm_m_s": {"300 K": [0.004, 0.04, 0.4, 3.5], "600 K": [0.0031, 0.031, 0.3, 2.8], "900 K": [0.0025, 0.025, 0.25, 2.3]}, "conductivity_over_relaxation_time_by_axis_1e18_per_ohm_m_s": {"best conducting": {"300 K": [0.0081, 0.081, 0.8, 7.3], "600 K": [0.0062, 0.062, 0.62, 5.7], "900 K": [0.005, 0.05, 0.49, 4.5]}, "second": {"300 K": [0.0035, 0.035, 0.35, 3.1], "600 K": [0.0026, 0.026, 0.26, 2.4], "900 K": [0.0022, 0.022, 0.22, 2.0]}, "third": {"300 K": [0.0005, 0.005, 0.047, 0.3], "600 K": [0.00032, 0.0032, 0.031, 0.28], "900 K": [0.00034, 0.0034, 0.034, 0.34]}}, "fermi_level_above_the_conduction_band_bottom_eV": {"300 K": [-0.17, -0.11, -0.05, 0.03], "600 K": [-0.38, -0.26, -0.14, 0.0], "900 K": [-0.6, -0.42, -0.24, -0.04]}, "conductivity_mass_in_electron_masses": {"300 K": [7.0, 7.0, 7.1, 7.9], "600 K": [9.2, 9.2, 9.3, 10], "900 K": [11, 11, 11, 12]}, "seebeck_mass_in_electron_masses": {"300 K": [6.5, 6.5, 6.4, 5.3], "600 K": [4.1, 4.1, 4.1, 3.5], "900 K": [3.2, 3.2, 3.2, 2.8]}, "highest_power_factor_over_relaxation_time_1e10_W_per_m_K2_s": {"300 K": 7.5, "600 K": 7.7, "900 K": 7.9}, "doping_at_that_power_factor_per_cm3": {"300 K": 6e+20, "600 K": 7e+20, "900 K": 9e+20}, "seebeck_coefficient_at_that_power_factor_microvolt_per_K": {"300 K": -188, "600 K": -195, "900 K": -196}, "gap_of_these_bands_eV": 5.46}, "structure": {"cell": {"a": 8.939, "b": 6.441, "c": 12.957, "beta": 104.75}, "sites": [["Na", "2a", 0, 0.0001, 0], ["C", "4c", 0.0826, 0.5277, 0.3559], ["C", "4c", 0.0776, 0.7439, 0.7795], ["C", "4c", 0.115, 0.3606, 0.7835], ["C", "4c", 0.1886, 0.5663, 0.6459], ["C", "4c", 0.226, 0.7986, 0.8641], ["O", "2a", 0, 0.6392, 0], ["O", "4c", 0.1549, 0.1922, 0.1282], ["O", "4c", 0.2119, 0.9559, 0.9181], ["N", "4c", 0.0776, 0.5498, 0.7147], ["H", "4c", -0.0138, 0.7247, 0.8205], ["H", "4c", 0.0339, 0.3483, 0.833], ["H", "4c", 0.0477, 0.871, 0.7219], ["H", "4c", 0.092, 0.5506, 0.0206], ["H", "4c", 0.1025, 0.2277, 0.73], ["H", "4c", 0.0858, 0.3892, 0.4048], ["H", "4c", 0.1092, 0.6662, 0.4054], ["H", "4c", 0.1627, 0.5126, 0.3056], ["H", "4c", 0.1776, 0.4252, 0.5982], ["H", "4c", 0.1572, 0.7022, 0.5948], ["H", "4c", 0.2325, 0.3742, 0.8324], ["H", "4c", 0.1957, 0.0818, 0.3022], ["Br", "2b", 0, 0.046, 0.5]], "relaxed_in": "r²SCAN+rVV10", "starting_structure": "a measured one from the Crystallography Open Database"}, "ground_state": {"method": "r²SCAN+rVV10", "program": "dft", "energy_above_hull_meV_per_atom": 121, "magnetic_order": "none"}, "notes_on_the_results": {"notes": ["The electrons are so heavy that they may hop rather than move in bands, which the calculation assumes.", "The bands have a gap of 5.46 eV, against a gap of 5.56 eV without spin–orbit coupling.", "The sums count the calculated bands' states within 1.2 eV of the band edges, with BoltzTraP2's limit on the Fermi function's argument (fd._FD_XMAX) set to 60. For the second set, our script finds the mean squared velocity at each energy in bins of 0.005 meV, on up to eight randomly shifted k-meshes.", "BoltzTraP2 interpolated the bands from 472 k-points that symmetry leaves distinct, and misses further points near the edges by about 1 meV. The crystal's lattice planes lie up to 12.5 Å apart, so each k-point near a band edge was put on a line of 16 across the zone, at right angles to those planes. As a check, the sums were repeated with lines of half as many, and with a Fourier series that is smoother from one line to the next, each time with other random shifts. That changes the given tables of Seebeck coefficients and conductivities by 3% or less, with a coefficient's size taken as at least 86 μV/K and at most 500.", "The values without an axis are for grains of all orientations side by side. In so low a symmetry the axes are the conductivity's principal ones, which are found anew at each doping and temperature. It can conduct under 5% as well along the third as it does at best, so the coefficient there is of little use.", "The remaining notes are on the crystal's structure and ground state.", "Its volume ends 6% smaller than in the measured structure from which it began. The calculation leaves out thermal and zero-point expansion."]}, "run_times": {"this_property": ["r²SCAN single point (43 atoms, 30 k-points): 16 s on 4 vCPUs (AMD EPYC).", "r²SCAN single point (43 atoms, 120 k-points): 12 s on 16 vCPUs (AMD EPYC).", "r²SCAN single point with band energies, 2 runs (43 atoms, 30 k-points): 11 s (bands at 20 k-points) and 20 s (bands at 73 k-points) on 16 vCPUs (AMD EPYC).", "r²SCAN+SOC single point with band energies, 2 runs (43 atoms, 30 k-points): 39 s (bands at 85 k-points) and 72 s (bands at 39 k-points) on 16 vCPUs.", "r²SCAN+SOC single point with band energies, 2 runs (43 atoms, 30 k-points, bands at 197 k-points): 2.5 to 4.9 min each on 16 vCPUs (Intel Xeon).", "BoltzTraP2, band interpolation and Boltzmann transport, 3 runs (43 atoms, 28 bands): from 29 s (240 irreducible k-points) to 49 s (472 irreducible k-points) on 4 vCPUs (AMD EPYC), summing to 1.9 min.", "Together these used 2.8 vCPU-hours."]}}